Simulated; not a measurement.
{"formula": "Cu2Mn3Ti(PO4)6", "space_group": "P1", "property": "Bader charges", "method": {"name": "r²SCAN+U (U = 3 eV on Cu, 1.7 eV on Mn and 1.4 eV on Ti), with Bader's analysis of the density", "program": "our DFT code", "known_error": "In our tests on over 100 crystals, our DFT code's and VASP's mean charges of an element differed by 0.01 e in the median, and by about 0.3 e at most, in perchlorates, where our DFT code's match a calculation with all the electrons."}, "notes": ["Sites are numbered by element in the order of the structure's list, and are given only where an element's atoms differ by 0.05 e or more.", "A Bader charge is not an oxidation state: in a salt it's usually smaller, and in an alloy it also counts how the atoms share the space.", "Our own script averages the atoms' charges, and gives any maximum of the density on a bond between two like atoms of a non-metal or metalloid to those atoms.", "The remaining notes are on the crystal's structure and ground state.", "In our tests on ten oxides and oxychlorides of divalent Cu, the gap in r²SCAN with a U missed measured ones by 0.4 eV on average, and was from 1.0 too narrow to 0.4 too wide.", "r²SCAN+U can choose the wrong magnetic order, or give one to a crystal that really has none.", "Where Cu is beyond divalent, the gap and the moments can be false: r²SCAN with a U gave both to LaCuO₃, whose films are paramagnetic metals (Wang et al., arXiv:2504.07369, 2025).", "With a U, an order of the d orbitals can distort a crystal far more than it really does."], "caution": "The crystal's structure or ground state is in some doubt; see the notes after the results.", "structure": {"cell": {"a": 8.121, "b": 8.385, "c": 8.449, "alpha": 116.8, "beta": 92.35, "gamma": 118.28}, "sites": [["Cu", "1a", 0, 0, 0], ["Cu", "1a", 0.4878, 0.9851, 0.4873], ["Mn", "1a", 0.3538, 0.2823, 0.6405], ["Mn", "1a", 0.6262, 0.6942, 0.3324], ["Mn", "1a", 0.8464, 0.2738, 0.1322], ["Ti", "1a", 0.1303, 0.6976, 0.8383], ["P", "1a", 0.0268, 0.7679, 0.2333], ["P", "1a", 0.2448, 0.5073, 0.453], ["P", "1a", 0.4331, 0.1976, 0.9488], ["P", "1a", 0.556, 0.7832, 0.0257], ["P", "1a", 0.7276, 0.4583, 0.5082], ["P", "1a", 0.9481, 0.2029, 0.7444], ["O", "1a", 0.0198, 0.4369, 0.8194], ["O", "1a", 0.0487, 0.8119, 0.0703], ["O", "1a", 0.0896, 0.343, 0.2546], ["O", "1a", 0.1043, 0.1642, 0.6805], ["O", "1a", 0.175, 0.6204, 0.6036], ["O", "1a", 0.2252, 0.0047, 0.9148], ["O", "1a", 0.2257, 0.9131, 0.3874], ["O", "1a", 0.2972, 0.3772, 0.4954], ["O", "1a", 0.3878, 0.8002, 0.9647], ["O", "1a", 0.416, 0.6887, 0.4427], ["O", "1a", 0.4365, 0.1731, 0.7565], ["O", "1a", 0.4516, 0.3973, 0.0929], ["O", "1a", 0.5444, 0.5887, 0.8783], ["O", "1a", 0.547, 0.8047, 0.2155], ["O", "1a", 0.5571, 0.2777, 0.5212], ["O", "1a", 0.5934, 0.1648, 0.9994], ["O", "1a", 0.6707, 0.5838, 0.4643], ["O", "1a", 0.75, 0.0545, 0.5897], ["O", "1a", 0.7627, 0.9829, 0.0668], ["O", "1a", 0.798, 0.3413, 0.3588], ["O", "1a", 0.8785, 0.817, 0.3046], ["O", "1a", 0.8835, 0.6214, 0.7039], ["O", "1a", 0.93, 0.1659, 0.9111], ["O", "1a", 0.9504, 0.5312, 0.1497]], "relaxed_in": "r²SCAN+U (U = 3 eV on Cu, 1.7 eV on Mn and 1.4 eV on Ti)", "starting_structure": "a calculated one from the Materials Project"}, "values": {"mean_charges_e": {"Cu": 1.38, "Mn": 2.03, "Ti": 2.49, "P": 3.9, "O": -1.45}, "charges_of_unlike_sites_e": {"Mn1": 1.97, "Mn2": 1.98, "Mn3": 2.14, "O1": -1.43, "O2": -1.45, "O3": -1.4, "O4": -1.47, "O5": -1.46, "O6": -1.44, "O7": -1.49, "O8": -1.47, "O9": -1.44, "O10": -1.45, "O11": -1.43, "O12": -1.53, "O13": -1.51, "O14": -1.44, "O15": -1.44, "O16": -1.41, "O17": -1.48, "O18": -1.5, "O19": -1.38, "O20": -1.4, "O21": -1.47, "O22": -1.45, "O23": -1.39, "O24": -1.41}, "mean_basin_volumes_Å3": {"Cu": 10.7, "Mn": 7.5, "Ti": 6.7, "P": 2.8, "O": 14.8}}, "ground_state": {"method": "r²SCAN+U", "program": "our DFT code", "energy_above_hull_meV_per_atom": 48, "magnetic_order": "ferrimagnetic"}, "notes_on_the_results": {"notes": ["The remaining notes are on the crystal's structure and ground state.", "The crystal's relaxation began in space group R3 with 36 atoms in the primitive cell, and didn't keep that symmetry."]}, "run_times": {"this_property": ["Our DFT code, r²SCAN+U single point with Bader charges (36 atoms, 120 k-points, spin-polarised): 4.4 min on 16 vCPUs (AMD EPYC)."]}}